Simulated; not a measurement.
{"material": "amorphous Ge₃₉Te₆₁", "nominal_atomic_percent": {"Ge": 39.0, "Te": 61.0}, "how_its_cells_were_made": "A learned potential (a NEP) cooled 6 melts of about 100 atoms (starting temperature 1200 K) at 0.7 to 2.1 K/ps, under 0.3 GPa, and another, PET-MAD, annealed them. VASP, in r²SCAN+rVV10 without spin, then relaxed each glass's atoms and volume at 0 K. The melts were cooled under a load, which was chosen to bring six trial glasses near their measured densities. So fast a quench leaves more disorder than a real glass has, and the composition may really crystallise or unmix.", "cell": "Number 2 of 6. One cell's values scatter about the glass's.", "atoms_in_the_cell": {"Ge": 39, "Te": 61}, "structure": {"method": "A learned potential's quench, last relaxed in r²SCAN+rVV10 by our DFT code.", "cubic_cell_side_angstrom": 14.766, "positions_angstrom": {"Ge": [[7.54, 2.4, 11.59], [0.94, 13.49, 10.49], [6.4, 5.06, 1.49], [3.24, 0.23, 4.05], [11.13, 9.52, 5.17], [3.18, 8.4, 0.83], [8.93, 0.53, 6.14], [7.99, 6.59, 11.37], [14.5, 1.96, 11.79], [8.83, 13.31, 10.54], [9.94, 7.92, 1.98], [2.4, 11.29, 3.75], [7.73, 13.24, 14.34], [4.81, 11.0, 3.85], [13.68, 10.17, 1.94], [10.92, 12.99, 8.35], [13.1, 12.66, 12.48], [10.87, 12.86, 2.97], [10.85, 5.75, 7.68], [12.21, 1.15, 6.43], [12.84, 6.87, 14.72], [9.47, 9.03, 8.38], [13.77, 0.82, 0.21], [0.2, 3.86, 1.82], [4.64, 4.23, 9.33], [7.05, 1.95, 5.27], [12.74, 4.66, 1.17], [4.03, 14.49, 7.96], [4.16, 12.15, 0.49], [6.91, 11.59, 11.04], [1.11, 6.2, 9.1], [10.8, 9.84, 13.85], [6.95, 1.55, 2.77], [8.41, 4.41, 8.3], [13.49, 5.09, 4.96], [1.32, 9.4, 11.44], [4.43, 12.13, 7.04], [4.59, 8.69, 13.1], [14.74, 3.98, 8.62]], "Te": [[10.38, 7.25, 10.02], [9.2, 7.67, 6.19], [4.42, 1.68, 1.93], [2.42, 7.44, 7.27], [7.89, 4.33, 5.61], [12.62, 7.81, 2.62], [12.27, 2.86, 14.09], [14.62, 1.38, 2.64], [13.23, 14.72, 10.44], [8.11, 14.13, 2.12], [4.74, 0.0, 10.45], [2.57, 10.54, 13.88], [5.29, 9.33, 5.78], [9.1, 11.27, 4.47], [9.29, 4.23, 11.93], [10.23, 1.65, 8.17], [11.98, 13.74, 14.75], [1.25, 9.15, 2.84], [5.21, 14.14, 14.0], [7.18, 7.22, 2.77], [10.74, 0.82, 4.23], [7.13, 2.09, 9.0], [14.07, 7.69, 10.39], [9.74, 10.59, 1.5], [13.57, 9.94, 14.02], [4.57, 1.83, 6.3], [1.38, 0.05, 8.01], [13.07, 13.44, 6.66], [1.03, 5.34, 3.77], [1.25, 6.88, 14.36], [4.29, 11.86, 10.45], [2.2, 13.2, 1.95], [8.26, 3.27, 1.33], [4.52, 7.38, 3.82], [8.48, 12.87, 7.02], [10.71, 11.54, 11.53], [5.4, 13.4, 4.76], [13.28, 11.96, 3.95], [3.42, 4.86, 6.95], [11.41, 4.46, 3.48], [4.53, 4.26, 3.21], [8.91, 0.34, 12.62], [6.49, 6.2, 9.08], [10.15, 7.09, 14.21], [3.88, 8.78, 10.53], [6.92, 9.98, 13.12], [13.27, 6.95, 6.71], [14.38, 2.84, 6.2], [11.64, 10.38, 7.77], [5.95, 10.59, 1.59], [1.89, 4.19, 14.63], [5.59, 5.52, 13.73], [7.16, 10.03, 8.91], [0.43, 11.01, 9.49], [13.38, 5.52, 12.12], [5.26, 2.93, 12.82], [12.44, 3.9, 9.86], [1.11, 0.33, 13.53], [1.75, 2.33, 9.81], [2.69, 5.26, 10.97], [1.82, 11.79, 6.23]]}}, "density": {"method": "The volume that VASP's r²SCAN+rVV10 gave after the learned potential's quench.", "known_error": "It was about 4% under the measured density in 32 chalcogenide glasses and films.", "g_per_cm3": 5.48}, "thermal_conductivity": {"method": "Calculated by the harmonic theory of Allen and Feldman, in r²SCAN+rVV10 without spin, by our plane-wave PAW DFT code. That relaxed the cell's atoms again at its volume, to 0.003 eV/Å, and found its force constants by perturbation theory, at 300 eV and Γ. They were interpolated to 4×4×4 wavevectors. The long-ranged forces of the Born charges are left out in this cell, where the filled and empty levels at that k-point, which may be a defect's, lie within 0.5 eV, and the levels there are smeared by 0.05 eV. A mode's diffusivity sums its couplings to the others by the heat flux, and we gave that sum's delta function a Gaussian's standard deviation of 0.3 meV, which is four spacings of the lower half of the modes. The modes have Bose–Einstein statistics, and the structure is frozen at every temperature. Anharmonicity, the long free paths of sound waves, any electrons' heat and a film's interfaces are left out.", "known_error": "It usually reads low, and it failed its check on changes. For about 35 chalcogenide glasses and films at room temperature, it gave a median of about 0.75 of the measured value, and 0.6 to 1.15 for eight in ten. Most bulk selenides read about 0.7, as did Ge₂Sb₂Te₅, the best-measured film, while one laboratory's films and two Te-rich glasses mostly read high. It followed the changes among bulk Ge–Ga–Se glasses, but among like tellurides it did worse than assuming none. Other temperatures are unchecked, and many such glasses soften or crystallise below 600 K.", "at_300_k_w_per_m_k": 0.14, "along_x_y_and_z_at_300_k_w_per_m_k": [0.119, 0.153, 0.149], "by_temperature_w_per_m_k": {"100 K": 0.132, "150 K": 0.137, "200 K": 0.139, "250 K": 0.14, "300 K": 0.14, "400 K": 0.141, "500 K": 0.141, "600 K": 0.141}}, "notes_on_the_results": {"remarks": ["4 of the 6 melts showed Bragg peaks at first, and ended amorphous only when cooled again, faster."]}, "run_times": ["r²SCAN+rVV10 relaxation, perturbation theory and Allen–Feldman sums in our DFT code (100 atoms): 1,012 s on 16 vCPUs (AMD EPYC)."]}